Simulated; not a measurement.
{"formula": "CaHfO3", "space_group": "R-3c", "property": "electronic permittivity and Born charges", "method": {"name": "HSE06 perturbation theory, with the ions held, on the structure from r²SCAN", "program": "dft", "known_error": "In our tests of HSE06 on 19 crystals without moments, the electronic permittivity was typically 2% from the measured one, and at worst 35% too low."}, "notes": ["The indices and the reflectance, at normal incidence, hold well below the gap and above the vibrations, and the polarisability is by Clausius and Mossotti's relation. A single permittivity is a mean over directions, and the single index and the reflectance follow from the mean electronic permittivity. The principal indices are listed lowest first, and the birefringence is their spread.", "Tensors have x along a and y in the plane of a and b, and a Born tensor is that of the atom at its site's listed position, with a row for each direction of the field.", "The values leave out spin–orbit coupling.", "The remaining notes are on the crystal's structure and ground state.", "The gap in r²SCAN is typically 20 to 30% too narrow, by our tests."], "caution": "Some of these results are doubtful; see the notes after them.", "structure": {"cell": {"a": 5.673, "c": 13.911}, "sites": [["Ca", "6a", 0, 0, 0.25], ["Hf", "6b", 0, 0, 0], ["O", "18e", 0.4065, 0, 0.25]], "relaxed_in": "r²SCAN", "starting_structure": "a calculated one from the Open Quantum Materials Database"}, "values": {"electronic_permittivity": 3.84, "refractive_index": 1.96, "principal_refractive_indices": [1.937, 1.972, 1.972], "birefringence": 0.035, "reflectance_below_the_gap": 0.105, "electronic_polarisability_Å3_per_formula_unit": 7.51, "electronic_permittivity_tensor": [[3.89, 0, 0], [0, 3.89, 0], [0, 0, 3.75]], "born_charges_e": [{"site": "Ca", "mean": 2.45, "tensor": [[2.53, 0, 0], [0, 2.53, 0], [0, 0, 2.31]]}, {"site": "Hf", "mean": 5.43, "tensor": [[5.53, -0.45, 0], [0.45, 5.53, 0], [0, 0, 5.24]]}, {"site": "O", "mean": -2.63, "tensor": [[-2.03, 0, 0], [0, -3.34, -1.12], [0, -1.21, -2.52]]}]}, "ground_state": {"method": "r²SCAN", "program": "dft", "energy_above_hull_meV_per_atom": 32, "magnetic_order": "none"}, "notes_on_the_results": {"notes": ["The structure's stability wasn't tested in HSE06. In r²SCAN a vibration at Γ is imaginary, at 125i cm⁻¹.", "The remaining notes are on the crystal's structure and ground state.", "The crystal lies 32 meV per atom above another structure of this formula, one from the Materials Project in space group Pnma."]}, "run_times": {"this_property": ["HSE06 single point (10 atoms, 3×3×3 k-mesh): 8 s on 16 vCPUs (Intel Xeon).", "HSE06 DFPT permittivity and Born charges with their ground state (10 atoms, 3×3×3 k-mesh, further k-points of its own for the field's response): 43 s on 16 vCPUs (Intel Xeon).", "Together these used 14 vCPU-minutes."]}}